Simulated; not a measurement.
{"formula": "VPt2", "space_group": "Immm", "property": "pair of antisites", "of": {"defect": "Pt and V on each other's sites", "charge": 0}, "method": {"name": "r²SCAN supercell, relaxed in a fixed cell", "program": "dft", "known_error": "It wasn't checked against measurement; in seven tests a larger cell changed it by up to 0.34 eV, and may change it by more where the two atoms aren't neighbours or leave their sites."}, "notes": ["Those differ slightly, which adds to the error of any difference between the runs, and can by itself fail a check.", "Two nearby atoms of unlike elements, from among Pt and V, were exchanged in an antiferromagnetic supercell of 48 atoms that repeats every 9.4 Å, and all atoms were relaxed in the fixed cell.", "The values leave out spin–orbit coupling."], "caution": "The crystal's structure or ground state is in some doubt; see the notes after the results.", "values": {"energy_to_exchange_two_nearby_atoms_eV": 1.21}, "structure": {"cell": {"a": 2.73, "b": 3.823, "c": 8.363}, "sites": [["V", "2a", 0, 0, 0], ["Pt", "4i", 0, 0, 0.3383]], "relaxed_in": "r²SCAN", "starting_structure": "a measured one from the Crystallography Open Database"}, "ground_state": {"method": "r²SCAN", "program": "dft", "energy_above_hull_meV_per_atom": 0, "magnetic_order": "antiferromagnetic"}, "notes_on_the_results": {"notes": ["The cheapest pair is Pt–V (2.71 Å), whose exchange takes 1.21 eV.", "The mean distance to the atoms that were nearest to each site goes from 2.74 to 2.73 Å with V on Pt's site (4 V and 8 Pt, which end at 2.67 to 2.85 Å) and from 2.73 to 2.75 Å with Pt on V's site (3 V and 9 Pt, which end at 2.67 to 2.89 Å).", "The exchanged atoms' moments: V +1.7 μB, against +1.1 on its own site. Each is counted in a sphere whose size follows the atom's shortest bond, so part of a change can come from that. It has a net moment of 3.06 μB.", "A learned potential (PET-OMat) gave DFT its first guesses, and found no other low minimum by pushing the atoms around this pair, leaving aside any in which it goes back. Also relaxed: Pt–V (2.83 Å), 0.11 eV higher.", "The remaining notes are on the crystal's structure and ground state.", "Only some starts reach its moments, and DFT often gives such a metal moments that the real one lacks, so this one's may not be real."]}, "run_times": {"this_property": ["The learned potential PET-OMat, relaxations of a supercell with an antisite pair (48 atoms, 2 defect positions): 15 s on 16 vCPUs (Intel Xeon).", "r²SCAN relaxation in a fixed cell, 2 runs (48 atoms, 3×3×3 k-mesh, spin-polarised, 4 steps): 2.5 to 2.8 min each on 16 vCPUs (AMD EPYC).", "r²SCAN single point, 7 runs (spin-polarised): from 17 s (6 atoms, 12×12×12 k-mesh) to 6.7 min (48 atoms, 6×6×6 k-mesh) on 16 vCPUs (AMD EPYC), summing to 17 min.", "r²SCAN single point (6 atoms, 6×6×6 k-mesh, spin-polarised): 9 s on 4 vCPUs (AMD EPYC).", "r²SCAN single point (48 atoms, 6×6×6 k-mesh, spin-polarised): 9.5 min on 32 vCPUs (AMD EPYC).", "r²SCAN relaxation in a fixed cell, with its SCF unconverged (48 atoms, 3×3×3 k-mesh, spin-polarised, 2 steps): 42 min on 16 vCPUs (AMD EPYC).", "r²SCAN relaxation in a fixed cell (48 atoms, 3×3×3 k-mesh, spin-polarised, 5 steps): 95 min on 32 vCPUs (AMD EPYC).", "r²SCAN single point, with its SCF unconverged (48 atoms, 3×3×3 k-mesh, spin-polarised): 21 min on 16 vCPUs (AMD EPYC).", "r²SCAN single point (48 atoms, 3×3×3 k-mesh, spin-polarised): 30 min on 32 vCPUs (Intel Xeon).", "Together these used 94 vCPU-hours.", "Its runs, timed or not, include those on the perfect crystal."]}}